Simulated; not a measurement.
{"formula": "MnGaAl3", "space_group": "Imma", "property": "magnetic ground state among collinear orders", "method": {"name": "r²SCAN", "program": "dft", "known_error": "On metals of V to Ni other than oxides and halides in our tests, it told rightly whether a magnet has a net moment or is an antiferromagnet in 82 of 96, made strong magnets' net moments 14% too large on average, and gave moments to 13 of 22 that have no magnetic order. Its competing phases and elements may have used one too. Put on one zero, their energies agreed within 0.13 meV per atom in nine of ten, but about one magnetic run in fifty ended in another state."}, "notes": ["The moments are spins alone, and a site's is that within a sphere whose radius is about 0.4 of its atom's shortest bond.", "A label such as Al1 counts that element's sites, in the structure's order.", "r²SCAN can give a metal moments that are too large, or that the real one lacks, and can choose the wrong order."], "caution": "Some of these results are doubtful; see the notes after them.", "values": {"magnetic_order": "antiferromagnetic", "kind_of_order_is_decided_in_this_method": true, "net_moment_μB_per_formula_unit": 0.0, "site_moments_μB": {"Mn": [2.29, -2.29], "Al1": [0.06, -0.06]}, "list_of_orders": [{"order": "the ground state's order (spins opposed in none of the Mn–Mn pairs at 3.34 Å, none at 4.94 Å and all at 4.96 Å)", "energy_meV_per_magnetic_atom": -56}, {"order": "spins opposed in none of the Mn–Mn pairs at 3.34 Å, half at 4.94 Å and half at 4.96 Å", "energy_meV_per_magnetic_atom": -3.3}, {"order": "parallel spins", "energy_meV_per_magnetic_atom": 0}, {"order": "spins opposed in half of the Mn–Mn pairs at 3.34 Å, 3/4 at 4.94 Å and none at 4.96 Å", "energy_meV_per_magnetic_atom": 13.2}, {"order": "spins opposed in all of the Mn–Mn pairs at 3.34 Å, half at 4.94 Å and all at 4.96 Å", "energy_meV_per_magnetic_atom": 60}]}, "structure": {"cell": {"a": 4.938, "b": 9.762, "c": 6.536}, "sites": [["Mn", "4e", 0, 0.25, 0.9209], ["Ga", "4a", 0, 0, 0], ["Al", "4c", 0.25, 0.25, 0.25], ["Al", "8h", 0, 0.1181, 0.5946]], "relaxed_in": "r²SCAN", "starting_structure": "a calculated one from the Alexandria database"}, "ground_state": {"method": "r²SCAN", "program": "dft", "energy_above_hull_meV_per_atom": 99}, "notes_on_the_results": {"notes": ["By their coarse meshes of k-points, the list's energies can be several meV off.", "Spins are parallel out to 4.96 Å, and opposed in all of the Mn–Mn pairs at 4.99 Å and in all at 6.37 Å. The spins form alternating (010) layers, 4.9 Å apart.", "This is the lowest state found from 15 collinear starts. The list's distances and energies, per Mn, are from rougher runs with fewer k-points, on the structure relaxed from parallel spins. With the two compared states relaxed and with the full k-points, this state lies 52 meV per Mn below parallel spins. The list leaves out further states, from +55 up."]}}